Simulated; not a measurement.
{"material": "amorphous Sb₅₀As₁₇Se₃₃", "nominal_atomic_percent": {"As": 17.0, "Sb": 50.0, "Se": 33.0}, "how_its_cells_were_made": "A learned potential (a NEP) cooled 6 melts of about 100 atoms (starting temperature 1200 K) at 0.7 to 2.1 K/ps, under 0.3 GPa, and another, PET-MAD, annealed them. VASP, in r²SCAN+rVV10 without spin, then relaxed each glass's atoms and volume at 0 K. The melts were cooled under a load, which was chosen to bring six trial glasses near their measured densities. So fast a quench leaves more disorder than a real glass has, and the composition may really crystallise or unmix.", "cell": "Number 2 of 6. One cell's values scatter about the glass's.", "atoms_in_the_cell": {"As": 17, "Sb": 51, "Se": 34}, "structure": {"method": "A learned potential's quench, last relaxed in r²SCAN+rVV10 by our DFT code.", "cubic_cell_side_angstrom": 14.454, "positions_angstrom": {"As": [[10.09, 11.11, 8.01], [8.42, 8.27, 5.21], [13.1, 0.61, 14.15], [0.61, 13.64, 10.31], [10.12, 4.94, 3.85], [4.13, 10.78, 13.55], [7.24, 12.73, 12.82], [12.04, 4.99, 11.24], [6.86, 5.26, 0.84], [13.53, 2.33, 12.39], [2.71, 10.62, 11.53], [7.3, 6.16, 5.5], [13.54, 12.28, 6.86], [14.33, 4.19, 13.86], [14.27, 13.45, 3.29], [0.48, 13.49, 13.6], [1.85, 7.54, 13.51]], "Sb": [[14.3, 4.91, 8.07], [8.94, 6.53, 14.2], [14.31, 9.6, 3.93], [12.15, 11.67, 11.94], [8.42, 5.62, 7.95], [14.35, 0.32, 7.97], [11.28, 13.7, 5.15], [9.45, 2.7, 11.32], [5.03, 7.42, 12.75], [3.69, 1.94, 1.5], [2.65, 7.09, 9.14], [7.43, 8.86, 13.41], [9.62, 8.95, 11.52], [8.3, 3.36, 2.13], [6.81, 14.38, 9.94], [14.41, 10.71, 8.9], [13.63, 7.59, 1.95], [12.34, 6.01, 13.65], [7.0, 14.36, 3.53], [1.81, 6.44, 1.5], [5.1, 12.62, 6.84], [1.14, 6.93, 6.31], [1.49, 5.32, 12.06], [14.18, 6.74, 10.31], [8.71, 0.14, 14.14], [12.86, 11.46, 2.22], [1.81, 13.31, 1.49], [6.27, 3.57, 13.27], [1.5, 1.06, 12.06], [10.64, 7.58, 3.85], [7.71, 9.91, 7.45], [12.62, 1.51, 2.73], [9.3, 13.58, 7.29], [1.26, 3.11, 4.64], [3.14, 12.69, 9.79], [12.01, 4.36, 2.04], [9.56, 11.67, 10.58], [12.14, 9.85, 5.8], [3.01, 8.78, 2.86], [11.74, 4.56, 6.05], [4.87, 13.35, 13.94], [6.72, 9.61, 3.55], [8.23, 11.84, 0.68], [11.59, 2.33, 9.27], [1.98, 10.52, 0.69], [3.78, 4.44, 9.72], [13.86, 8.61, 13.68], [1.32, 12.21, 5.35], [4.79, 2.4, 5.33], [5.08, 7.01, 6.8], [4.46, 8.96, 10.37]], "Se": [[9.29, 8.27, 1.7], [2.06, 0.02, 6.46], [6.15, 5.48, 11.4], [0.04, 5.44, 4.27], [6.1, 11.57, 9.08], [13.41, 1.99, 5.24], [9.67, 5.31, 11.0], [6.72, 1.36, 1.05], [5.33, 7.98, 1.99], [1.09, 2.44, 2.13], [7.35, 2.16, 5.05], [4.52, 0.13, 11.36], [4.86, 9.63, 5.35], [10.17, 1.1, 3.68], [10.61, 11.67, 3.62], [2.3, 10.52, 7.9], [5.51, 4.5, 7.76], [10.08, 2.85, 7.21], [13.24, 8.63, 7.85], [10.75, 10.3, 13.67], [3.71, 3.57, 13.86], [7.74, 7.92, 9.24], [10.32, 3.15, 0.37], [3.32, 6.03, 5.17], [5.42, 0.55, 7.85], [5.86, 12.22, 1.83], [7.41, 12.36, 5.53], [11.38, 14.04, 12.75], [7.38, 2.55, 9.82], [4.46, 0.02, 4.1], [11.44, 14.2, 9.02], [10.73, 6.67, 7.28], [1.69, 3.17, 8.49], [4.51, 3.79, 3.08]]}}, "density": {"method": "The volume that VASP's r²SCAN+rVV10 gave after the learned potential's quench.", "known_error": "It was about 4% under the measured density in 32 chalcogenide glasses and films.", "g_per_cm3": 5.59}, "thermal_conductivity": {"method": "Calculated by the harmonic theory of Allen and Feldman, in r²SCAN+rVV10 without spin, by our plane-wave PAW DFT code. That relaxed the cell's atoms again at its volume, to 0.003 eV/Å, and found its force constants by perturbation theory, at 300 eV and Γ. They were interpolated to 4×4×4 wavevectors. The long-ranged forces of the Born charges are left out in this cell, where the filled and empty levels at that k-point, which may be a defect's, lie within 0.5 eV, and the levels there are smeared by 0.05 eV. A mode's diffusivity sums its couplings to the others by the heat flux, and we gave that sum's delta function a Gaussian's standard deviation of 0.32 meV, which is four spacings of the lower half of the modes. The modes have Bose–Einstein statistics, and the structure is frozen at every temperature. Anharmonicity, the long free paths of sound waves, any electrons' heat and a film's interfaces are left out.", "known_error": "It usually reads low, and it failed its check on changes. For about 35 chalcogenide glasses and films at room temperature, it gave a median of about 0.75 of the measured value, and 0.6 to 1.15 for eight in ten. Most bulk selenides read about 0.7, as did Ge₂Sb₂Te₅, the best-measured film, while one laboratory's films and two Te-rich glasses mostly read high. It followed the changes among bulk Ge–Ga–Se glasses, but among like tellurides it did worse than assuming none. Other temperatures are unchecked, and many such glasses soften or crystallise below 600 K.", "at_300_k_w_per_m_k": 0.181, "along_x_y_and_z_at_300_k_w_per_m_k": [0.182, 0.178, 0.184], "by_temperature_w_per_m_k": {"100 K": 0.166, "150 K": 0.175, "200 K": 0.178, "250 K": 0.18, "300 K": 0.181, "400 K": 0.182, "500 K": 0.183, "600 K": 0.183}}, "notes_on_the_results": {"remarks": ["1 of the 6 melts showed Bragg peaks at first, and ended amorphous only when cooled again, faster."]}, "run_times": ["r²SCAN+rVV10 relaxation, perturbation theory and Allen–Feldman sums in our DFT code (102 atoms): 1,163 s on 16 vCPUs (AMD EPYC)."]}